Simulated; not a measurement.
{"material": "amorphous SiO₂/largely crystalline HfO₂ with an oxide layer of 50% Ba and 50% P", "family": "dipole layers between amorphous silica and largely crystalline hafnia", "design": {"dopant": "P", "codopant": "Ba", "share": 50}, "added_cations_1e14_per_cm2": {"Ba": 3.63, "P": 3.63}, "method": "Learned potentials made this structure. NEP89 quenched the two films, and PET-MAD relaxed them, and then, with every mass set to 25 u, melted the middle of the stack at 5000 K, held it at 3200 K for 4.5 ps, cooled it to 1400 K in 9 ps and then to 100 K, and relaxed it. r²SCAN at 500 eV (PAW, Γ point, dipole correction) then relaxed it for up to 12 steps, towards 0.12 eV/Å. Atoms tagged 0 stayed where the potentials put them, and those tagged 2 moved as one body. The undoped stacks' and crystalline oxides' values were calculated beforehand in the DFT code, with the same PAW files. A threshold shift is the vacuum step of a blank, which is the same stack with a layer of HfO₂, less this stack's. In trials with P alone, no chain of bonds joined the silica to the hafnia in 3 of 16 cells. The shift of such a cell is that of two separate faces with the oxide between them, and not of a bonded gate stack.", "check_against_measurements": "This method missed its check: for six elements, differences between mean shifts were 0.32 V off, where 0.25 was allowed and predicting no change gives 0.44. That supports a large change's direction, and not its size. The other quantities are unchecked. No measured shift was compared for Ba. No measured shift was compared for P.", "limits": "There is no silicon channel, gate metal or fixed charge, and the layer was put at the interface by hand. The potentials have no explicit long-range electrostatics. PET-MAD's energies favour large dipoles more than r²SCAN's do, so it probably exaggerates differences between layers. The slab's free faces can set its gap. The melt's height is fixed by an assumed volume for each oxide, which the added thickness mostly repeats.", "note": "This is one small glass. Its step scatters from glass to glass by 0.6 to 1.2 V, depending on the layer, so only the mean of many is a prediction. A state's shares are as the DFT code divides it among the atoms, and another division would give other shares.", "zero_of_the_shifts": "The blank only adds HfO₂ to HfO₂, which should shift nothing, yet its vacuum step lies 0.26 ± 0.05 V from that of the stack with no layer, for an unknown cause. So the zero of these shifts is unsure by about that much, and those from the blank were mostly more negative than the measured ones.", "threshold_shift_of_all_cells_V": {"mean": -0.84, "standard_error": 0.082, "cells": 128, "mean_from_the_stack_with_no_layer": -0.575}, "r2SCAN": {"vacuum_step_hafnia_less_silica_eV": -0.835, "slab_gap_eV": 4.109, "highest_filled_state_shares": {"O": 0.95, "Si": 0.0, "Hf": 0.04, "Ba": 0.0, "P": 0.0}, "lowest_empty_state_shares": {"O": 0.4, "Si": 0.0, "Hf": 0.6, "Ba": 0.0, "P": 0.0}, "threshold_shift_V": -0.561, "largest_force_left_eV_per_angstrom": 0.095, "dopants": {"Ba": {"effective_coordination_number": 5.53, "oxygen_bond_angstrom": 2.739, "share_of_its_oxygens_on_Si": 0.33, "share_of_its_oxygens_on_Hf": 0.43}, "P": {"effective_coordination_number": 3.94, "oxygen_bond_angstrom": 1.538, "share_of_its_oxygens_on_Si": 0.0, "share_of_its_oxygens_on_Hf": 0.69}}, "Si_O_Si_bridges": 48, "oxygens_on_one_Si": 1, "O_O_bonds": 0}, "structure_from_the_learned_potentials": {"cell_angstrom": [10.5, 10.5, 30.0], "elements": "O O Si O Si O O O O O Si Si O O O O O O O Si O O Si O O O O O Si O O O O Si O Si O Si O O Si O O O Si O O O Si O Si Si Si Si Si O O O O O O O O O Si Si Si Si O Si O Si O O O Hf O O O O O O O Hf Hf O O O O O Hf Hf O O O O O O Hf Hf O O Hf O Hf O O Hf Hf O Hf Hf O O Hf O Hf O O Hf O O O O O O Hf O Hf O O Hf O O O Hf O Hf Hf O O Hf Hf O O Ba O Ba O O Ba P O P Ba O O P O O P O O O O O", "tags": "1110110010000111110001001100101010111010100110110100000000110000011111112122121211122221112122111121111112211221122212222121222211221112112221121111111111111111111111", "positions_angstrom": [[2.026, 3.398, 11.783], [10.312, 4.7, 9.553], [2.042, 0.54, 9.416], [2.556, 7.418, 8.65], [1.27, 1.981, 11.786], [7.546, 1.776, 12.749], [2.048, 0.667, 7.823], [3.734, 3.728, 5.889], [1.575, 9.544, 9.811], [0.396, 8.59, 7.605], [4.088, 7.032, 8.3], [5.14, 9.681, 6.77], [4.251, 5.845, 7.212], [2.348, 0.902, 12.402], [4.588, 10.03, 12.18], [6.338, 3.915, 11.907], [0.16, 7.369, 9.824], [1.081, 5.798, 11.608], [7.866, 5.01, 7.5], [4.957, 4.532, 6.574], [5.914, 10.472, 7.972], [8.257, 10.479, 9.211], [1.022, 4.642, 8.463], [4.654, 8.32, 7.51], [6.495, 1.629, 10.362], [6.297, 9.052, 10.201], [7.579, 8.41, 7.801], [7.849, 2.363, 8.24], [8.948, 2.476, 12.176], [9.134, 9.117, 5.728], [10.422, 2.006, 12.707], [1.551, 3.405, 7.551], [7.4, 4.382, 9.801], [1.189, 8.236, 8.953], [6.822, 8.954, 12.926], [10.288, 6.0, 10.585], [4.627, 7.721, 11.84], [7.139, 3.821, 8.32], [3.78, 5.322, 11.576], [9.204, 5.132, 5.357], [2.314, 4.836, 11.115], [6.347, 9.361, 5.695], [3.873, 10.435, 6.097], [2.311, 4.833, 9.478], [5.768, 8.936, 11.756], [7.524, 7.031, 5.614], [6.518, 6.183, 11.648], [1.067, 1.561, 10.219], [2.306, 0.413, 6.239], [3.532, 0.789, 10.05], [7.704, 5.474, 5.952], [7.001, 9.549, 8.795], [0.225, 5.644, 5.745], [2.143, 3.384, 6.009], [7.676, 8.526, 6.176], [5.615, 3.677, 7.791], [6.231, 4.824, 5.545], [2.024, 1.841, 5.506], [4.954, 6.533, 9.549], [9.032, 2.052, 10.617], [0.423, 7.21, 5.289], [0.58, 5.734, 7.339], [1.295, 9.807, 5.574], [1.266, 4.502, 5.18], [0.193, 8.676, 6.014], [4.99, 6.307, 11.146], [7.594, 4.928, 11.324], [7.936, 1.505, 9.592], [8.831, 6.154, 11.208], [6.264, 2.358, 11.799], [9.413, 4.907, 18.702], [3.799, 0.806, 11.645], [9.197, 6.911, 22.985], [9.72, 4.118, 16.298], [7.447, 9.664, 24.758], [5.7, 8.375, 24.379], [4.056, 3.162, 20.438], [2.202, 4.391, 22.795], [3.877, 0.332, 21.184], [3.951, 1.981, 24.817], [2.296, 10.438, 18.718], [4.355, 4.656, 16.564], [8.514, 2.654, 17.93], [9.203, 3.132, 24.383], [0.449, 0.547, 23.284], [5.705, 4.383, 22.798], [0.453, 1.981, 24.812], [6.97, 10.485, 17.143], [0.445, 0.159, 21.135], [4.892, 9.974, 18.445], [9.198, 8.376, 24.377], [8.032, 8.812, 17.936], [3.944, 9.665, 24.753], [7.448, 7.224, 24.805], [7.361, 3.197, 20.458], [5.069, 1.645, 17.079], [2.177, 7.938, 19.0], [5.472, 5.552, 19.096], [7.449, 5.792, 23.279], [8.446, 1.606, 19.674], [7.634, 0.301, 21.212], [0.245, 7.13, 14.791], [3.838, 6.815, 19.452], [3.844, 5.581, 21.182], [2.236, 9.671, 20.522], [3.946, 7.226, 24.805], [3.949, 4.421, 24.751], [0.532, 6.774, 19.374], [2.45, 4.148, 20.735], [0.445, 9.666, 24.749], [3.947, 5.794, 23.279], [5.858, 6.032, 17.102], [7.404, 5.596, 21.204], [7.453, 1.979, 24.82], [3.95, 0.547, 23.291], [0.451, 4.422, 24.746], [3.186, 9.23, 17.37], [5.703, 9.634, 22.8], [2.2, 6.914, 22.981], [5.703, 3.129, 24.385], [2.202, 1.661, 22.997], [7.069, 7.546, 16.756], [5.699, 6.908, 22.988], [4.194, 8.392, 20.563], [2.196, 9.637, 22.795], [9.201, 4.386, 22.795], [2.202, 3.133, 24.381], [5.702, 1.658, 23.004], [5.667, 9.914, 20.596], [9.936, 2.702, 20.395], [9.2, 1.662, 22.999], [7.451, 0.544, 23.292], [2.241, 5.301, 19.113], [0.628, 8.17, 20.883], [5.712, 5.83, 14.958], [2.198, 8.378, 24.374], [0.41, 5.419, 21.023], [5.75, 4.313, 20.676], [0.448, 5.796, 23.273], [7.454, 4.42, 24.753], [9.193, 9.637, 22.798], [9.055, 4.441, 20.713], [9.439, 9.3, 20.721], [0.45, 7.226, 24.801], [9.527, 8.622, 16.432], [7.988, 7.073, 14.132], [4.754, 1.975, 12.212], [1.69, 4.513, 16.368], [3.263, 5.391, 14.463], [0.484, 6.704, 17.255], [2.859, 8.008, 13.908], [0.287, 7.795, 16.164], [9.168, 10.352, 19.0], [5.779, 0.643, 17.911], [5.655, 0.794, 14.725], [8.749, 4.066, 12.288], [4.282, 7.379, 17.557], [8.784, 4.102, 17.468], [9.302, 7.747, 19.218], [3.909, 9.668, 15.621], [4.559, 4.74, 14.994], [7.434, 4.75, 17.159], [6.319, 1.128, 19.284], [4.905, 3.398, 14.45], [1.538, 8.696, 16.208], [7.002, 8.738, 19.671]]}, "structure_after_r2SCAN": {"cell_angstrom": [10.5, 10.5, 30.0], "elements": "O O Si O Si O O O O O Si Si O O O O O O O Si O O Si O O O O O Si O O O O Si O Si O Si O O Si O O O Si O O O Si O Si Si Si Si Si O O O O O O O O O Si Si Si Si O Si O Si O O O Hf O O O O O O O Hf Hf O O O O O Hf Hf O O O O O O Hf Hf O O Hf O Hf O O Hf Hf O Hf Hf O O Hf O Hf O O Hf O O O O O O Hf O Hf O O Hf O O O Hf O Hf Hf O O Hf Hf O O Ba O Ba O O Ba P O P Ba O O P O O P O O O O O", "tags": "1110110010000111110001001100101010111010100110110100000000110000011111112122121211122221112122111121111112211221122212222121222211221112112221121111111111111111111111", "positions_angstrom": [[2.009, 3.394, 11.782], [10.309, 4.697, 9.546], [2.04, 0.543, 9.416], [2.556, 7.418, 8.65], [1.259, 1.974, 11.778], [7.542, 1.758, 12.751], [2.048, 0.667, 7.823], [3.734, 3.728, 5.889], [1.575, 9.545, 9.807], [0.396, 8.59, 7.605], [4.088, 7.032, 8.3], [5.14, 9.681, 6.77], [4.251, 5.845, 7.212], [2.34, 0.903, 12.397], [4.571, 10.017, 12.159], [6.341, 3.895, 11.913], [0.165, 7.368, 9.831], [1.073, 5.792, 11.608], [7.866, 5.01, 7.5], [4.957, 4.532, 6.574], [5.914, 10.472, 7.972], [8.252, 10.482, 9.213], [1.022, 4.642, 8.463], [4.654, 8.32, 7.51], [6.489, 1.624, 10.366], [6.292, 9.043, 10.199], [7.579, 8.41, 7.801], [7.849, 2.363, 8.24], [8.939, 2.464, 12.181], [9.134, 9.117, 5.728], [10.413, 1.981, 12.7], [1.551, 3.405, 7.551], [7.39, 4.381, 9.798], [1.189, 8.236, 8.953], [6.804, 8.951, 12.931], [10.282, 5.993, 10.582], [4.622, 7.709, 11.851], [7.139, 3.821, 8.32], [3.772, 5.314, 11.577], [9.204, 5.132, 5.357], [2.306, 4.831, 11.119], [6.347, 9.361, 5.695], [3.873, 10.435, 6.097], [2.304, 4.832, 9.481], [5.756, 8.929, 11.757], [7.524, 7.031, 5.614], [6.509, 6.163, 11.657], [1.057, 1.561, 10.209], [2.306, 0.413, 6.239], [3.524, 0.804, 10.049], [7.704, 5.474, 5.952], [7.001, 9.549, 8.795], [0.225, 5.644, 5.745], [2.143, 3.384, 6.009], [7.676, 8.526, 6.176], [5.615, 3.677, 7.791], [6.231, 4.824, 5.545], [2.024, 1.841, 5.506], [4.945, 6.535, 9.555], [9.022, 2.058, 10.618], [0.423, 7.21, 5.289], [0.58, 5.734, 7.339], [1.295, 9.807, 5.574], [1.266, 4.502, 5.18], [0.193, 8.676, 6.014], [4.984, 6.3, 11.152], [7.59, 4.913, 11.327], [7.928, 1.507, 9.596], [8.827, 6.139, 11.205], [6.26, 2.338, 11.813], [9.367, 4.786, 18.768], [3.794, 0.804, 11.645], [9.124, 6.791, 23.056], [9.59, 4.077, 16.327], [7.374, 9.544, 24.829], [5.627, 8.255, 24.45], [3.983, 3.082, 20.507], [2.129, 4.271, 22.866], [3.808, 0.226, 21.242], [3.878, 1.861, 24.888], [2.204, 10.338, 18.766], [4.263, 4.571, 16.591], [8.503, 2.535, 17.979], [9.13, 3.012, 24.454], [0.376, 0.427, 23.355], [5.632, 4.263, 22.869], [0.38, 1.861, 24.883], [6.885, 10.338, 17.186], [0.37, 0.044, 21.197], [4.795, 9.892, 18.499], [9.125, 8.256, 24.448], [7.955, 8.679, 18.013], [3.872, 9.545, 24.824], [7.376, 7.104, 24.876], [7.274, 3.106, 20.469], [5.04, 1.549, 17.127], [2.102, 7.837, 19.052], [5.384, 5.457, 19.151], [7.376, 5.672, 23.35], [8.371, 1.497, 19.732], [7.565, 0.183, 21.272], [0.175, 7.014, 14.844], [3.758, 6.714, 19.505], [3.771, 5.499, 21.25], [2.174, 9.565, 20.569], [3.873, 7.106, 24.876], [3.876, 4.301, 24.821], [0.461, 6.667, 19.434], [2.383, 4.066, 20.806], [0.372, 9.547, 24.82], [3.874, 5.674, 23.35], [5.77, 5.924, 17.164], [7.328, 5.487, 21.271], [7.38, 1.859, 24.89], [3.877, 0.427, 23.362], [0.378, 4.302, 24.817], [3.119, 9.134, 17.418], [5.63, 9.514, 22.871], [2.127, 6.794, 23.052], [5.63, 3.01, 24.456], [2.129, 1.542, 23.067], [7.006, 7.414, 16.81], [5.626, 6.788, 23.059], [4.107, 8.295, 20.614], [2.124, 9.517, 22.866], [9.128, 4.266, 22.866], [2.129, 3.013, 24.452], [5.629, 1.538, 23.074], [5.591, 9.807, 20.65], [9.838, 2.585, 20.487], [9.127, 1.542, 23.07], [7.378, 0.424, 23.363], [2.171, 5.206, 19.176], [0.574, 8.054, 20.944], [5.631, 5.756, 15.006], [2.125, 8.258, 24.445], [0.335, 5.314, 21.094], [5.676, 4.223, 20.736], [0.375, 5.676, 23.344], [7.381, 4.3, 24.824], [9.12, 9.517, 22.869], [8.981, 4.332, 20.786], [9.386, 9.19, 20.799], [0.377, 7.106, 24.872], [9.461, 8.496, 16.491], [7.923, 7.031, 14.191], [4.75, 1.962, 12.217], [1.588, 4.389, 16.418], [3.183, 5.306, 14.492], [0.414, 6.593, 17.312], [2.804, 7.901, 13.955], [0.221, 7.674, 16.216], [9.071, 10.222, 19.07], [5.717, 0.525, 17.958], [5.605, 0.75, 14.771], [8.751, 4.055, 12.293], [4.215, 7.296, 17.612], [8.707, 4.002, 17.536], [9.221, 7.634, 19.307], [3.836, 9.597, 15.671], [4.482, 4.666, 15.026], [7.329, 4.621, 17.295], [6.261, 1.006, 19.327], [4.854, 3.335, 14.477], [1.475, 8.57, 16.253], [6.866, 8.602, 19.693]]}, "run_times": ["melt and quench of 2 cells with the learned potential PET-MAD, 64 runs (166 atoms): 2,567 to 7,205 s each on 4 vCPUs (AMD EPYC, Intel Xeon).", "r²SCAN relaxation, 128 runs (166 atoms): 124 to 1,775 s each on 16 vCPUs (AMD EPYC, Intel Xeon).", "HSE06 single point, 4 runs (166 atoms): 391 to 830 s each on 16 vCPUs (AMD EPYC)."]}